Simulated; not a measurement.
{"formula": "Ca2Pd6Sb3", "space_group": "P-62m", "property": "Mössbauer parameters", "of": {"nucleus": "121Sb"}, "method": {"name": "r²SCAN", "program": "dft", "known_error": "In our tests its isomer shifts missed 16 measured ones by 0.5 mm/s on average, and its quadrupole couplings missed 83 measured ones of various elements, three of them Sb's, by 10% in the median."}, "notes": ["The parameters are for atoms at rest. Velocities are for the γ ray of 37.13 keV. The coupling is eQVzz, for the ground level's tabulated quadrupole moment Q of −543 mb (Stone, IAEA, INDC(NDS)-0833, 2021).", "The isomer shift is against InSb, from the density at the nucleus by a straight line that is fitted to the measured shifts of 16 sites. In our tests that line put InSb itself at +0.47 mm/s, and not at zero. How well it ranks similar crystals hasn't been tested.", "Spin–orbit coupling is left out, which can move the gradients at and beside Sb. In our tests it moved some heavy elements' by next to nothing, and Bi's in Bi₂Se₃ by over half."], "caution": "Some of these results are doubtful; see the notes after them.", "values": {"sites": {"Sb": {"isomer_shift_mm_per_s": 1.63, "quadrupole_coupling_mm_per_s": -1.15, "Vzz_1e21_V_per_m2": 2.62, "asymmetry": 0.32, "Vzz_axis": "along c"}}}, "structure": {"cell": {"a": 7.675, "c": 4.519}, "sites": [["Ca", "2c", "1/3", "2/3", 0], ["Pd", "3f", 0.2064, 0, 0], ["Pd", "3g", 0.7153, 0, 0.5], ["Sb", "3g", 0.3777, 0, 0.5]], "relaxed_in": "r²SCAN", "starting_structure": "a guess, made by putting other elements into a known structure and scaling its cell"}, "ground_state": {"method": "r²SCAN", "program": "dft", "energy_above_hull_meV_per_atom": 67, "magnetic_order": "none"}, "notes_on_the_results": {"notes": ["At Sb, a coarser mesh of k-points changes the quadrupole coupling by 0.08 mm/s.", "By Löwdin's projections, Sb's valence shell holds 1.54 s and 3.62 p electrons, of which the p orbital along the axis of Vzz holds 1.20 electrons, and the two across it 1.21 each on average. These counts move charge from anions to cations, so they compare only between sites with like neighbours, and to about 0.03 electron. In our tests an imbalance of under 0.2 electron followed the gradient poorly. In a few test crystals an s electron was worth about −19 mm/s of shift, and a p electron +1."]}, "run_times": {"this_property": ["r²SCAN single point with electric field gradients (11 atoms, 1,134 k-points): 18 s on 16 vCPUs (AMD EPYC).", "r²SCAN single point with electric field gradients (11 atoms, 539 k-points): 56 s on 4 vCPUs (Intel Xeon).", "r²SCAN single point (11 atoms, 539 k-points): 75 s on 4 vCPUs (Intel Xeon).", "Together these used 14 vCPU-minutes."]}}